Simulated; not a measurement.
{"what": "The least recoil energy that knocks O off a surface, as in sputtering and in the ion step of plasma atomic layer etching", "surface": "bare cubic TaN(100), then modified (added O: 8 in the cell, or 10.4 per nm²)", "kick": "It's given to the O atom, along the outward normal.", "series": "Other records change the material, its ending, the modifier, its coverage, the kicked atoms or the angle.", "method": "Born–Oppenheimer molecular dynamics in plane-wave PAW DFT, with r²SCAN in VASP, a cutoff of 400 eV and no dipole correction. It has a shifted 2×2 mesh, Gaussian smearing of 0.2 eV, whose free energy it follows, and the PAW files N, O and Ta_pv.", "search": "The kicked atoms are given one common velocity, and the rest start still, at 0 K. Velocity Verlet moves them on VASP's forces, with no thermostat and a time step that keeps each move under about 0.1 Å. As bonds stretch, the electrons are solved again from spin-polarised starts, and a lower state is taken. A trial near the threshold then goes back to about where that state became the lower. The energy that it still gains is added to the outward motion of the kicked atoms and their ligands. A trial ends once the leading atom has turned back, or has come clear, with whatever it carries, by 2.5 Å more than the covalent radii's sum and at least 4 Å, or by 0.8 Å less once it's over the whole slab and pulled by under 0.2 eV/Å. One that does neither in 1.6 ps or 700 steps, or that nears the slab's next image, counts as not leaving. One that is clear counts as leaving if it has energy to spare. That is its kinetic energy along the normal, less the binding that remains and the numerical drift of the total energy, of which a hot molecule, or one with atoms that weren't kicked, is charged only its rise's share. The binding comes from the slab and the fragment calculated apart, each neutral and as it stands. Kicks are tried until one that takes it off and one that doesn't lie within 6%. That assumes that a stronger kick never does less, which can fail where the atom runs into others or can take them with it. Where that seemed likely, a weaker kick was tried too.", "limits": "This is one site and one direction, and counts only the first flight. What leaves is taken to be neutral, and the electrons stay in their lowest state that was found. Their total spin is free to change, which a real flight may be too quick for, and would then cost more. There are no vibrations, which would spread the threshold, and no spin–orbit coupling, which would lower it for a heavy open-shell atom. It isn't the ion energy at which sputtering begins, since an ion passes on only part of its energy, and that has to be turned outwards.", "check_against_measurements": "Three thresholds in r²SCAN were checked against electron-beam damage. A threshold's largest part is the energy to free an atom, which was checked by 24 elements' cohesive energies, without zero-point or spin–orbit terms. In r²SCAN those are a mean of 0.36 eV (6%) off, and the differences between elements 0.51 eV (25%), of which 94% have the right sign. The three thresholds meet the marks that were set beforehand, and those differences miss theirs, of 20%. Neither check has a surface of this sort, so it's unchecked.", "slab": "Ta₃₂N₃₂O₈, over 77 Å². The slab was cut from the bulk crystal, with 4 atomic layers. The lowest 2 are held at the bulk's places. The modified layer is the lowest, in r²SCAN+rVV10 in our DFT code, of those that learned potentials proposed after 10,518 trial structures. A plasma leaves a layer that is less ordered, and often thicker. A search found a rearranged form of the unmodified surface that r²SCAN+rVV10 puts 0.93 eV a cell lower, which wasn't used. Its lattice is r²SCAN+rVV10's, from our DFT code. Its free atoms were relaxed in r²SCAN in VASP, to a largest force of 0.03 eV/Å.", "threshold_in_r²SCAN": {"eV": 9.36, "between_eV": [9.173, 9.677], "found": "where the spare energy vanishes, by interpolation", "the_O_leaves_just_above_it_as": "O", "ratio_to_the_frozen_removal_energy": 1.07}, "the_kicked_atoms": {"about": "In r²SCAN, before the kick. Bonds are judged by distance, up to 1.25 times the covalent radii's sum, but none is counted between a compound's cations, and only one for an H on a non-metal. Bader's charges scatter by about 0.1 e between like atoms.", "kicked_mass_Da": 16.0, "depth_of_the_O_under_the_highest_atom_Å": 0.0, "bonds_to_the_rest_Å": {"O–Ta": [1.89, 2.04]}, "Bader_charges_e": {"the_kicked_O": -1.13, "mean_of_the_atoms_that_hold_it": {"Ta": 2.58}}}, "frozen_removal_energy": {"about": "The energy to take the kicked atoms far away with every atom frozen, theirs and the slab's, as single points on the r²SCAN structure. The slab and the free atoms are each neutral, and each the lowest that a few starting spins led to. The other methods start from r²SCAN's electronic states, and only rVV10 has long-range dispersion. Nothing relaxes, so it's more than a desorption energy.", "eV": {"r²SCAN": 8.77, "r²SCAN+rVV10": 8.86, "PBEsol": 9.17, "RPBE": 8.25}, "the_methods": "agree that it costs energy", "spread_eV": 0.92, "spread_%_of_r²SCAN's": 10.5, "moments_in_r²SCAN_μB": {"free O": 2, "the slab that is left": 0.01}}, "trials_in_r²SCAN": [{"kick_eV": 9.173, "outcome": "O comes clear, but would fall back", "after_fs": 106, "steps_calculated": 51, "highest_rise_Å": 3.16, "kinetic_energy_along_the_normal_eV": 0.05, "binding_that_remains_eV": 0.24, "spare_eV": -0.21, "gained_by_changes_of_spin_state_eV": 0.03, "drift_of_the_total_energy_%_of_the_kick": 0.2}, {"kick_eV": 9.677, "outcome": "O leaves", "after_fs": 66, "steps_calculated": 39, "highest_rise_Å": 3.17, "kinetic_energy_along_the_normal_eV": 0.59, "binding_that_remains_eV": 0.22, "spare_eV": 0.36, "gained_by_changes_of_spin_state_eV": 0.03, "drift_of_the_total_energy_%_of_the_kick": 0.1}, {"kick_eV": 12.58, "outcome": "O leaves", "after_fs": 38, "steps_calculated": 39, "highest_rise_Å": 3.18, "kinetic_energy_along_the_normal_eV": 3.71, "binding_that_remains_eV": 0.23, "spare_eV": 3.4, "gained_by_changes_of_spin_state_eV": 0.48, "drift_of_the_total_energy_%_of_the_kick": 0.6}], "the_slowest_flight_that_left": {"about": "In r²SCAN, after the kick of 9.677 eV. The rise, the kinetic energy and the pull are along the normal, for the centre of mass of the kicked atoms with any ligands that hung on them, less any that have broken away. Their moment is that within the PAW spheres, which hold only part of it.", "columns": ["fs", "rise_Å", "kinetic_energy_eV", "the_cell's_potential_energy_eV", "pull_back_eV_per_Å", "moment_μB"], "rows": [[5.14, 0.54, 7.83, 1.85, 5.76, 0.0], [11.28, 1.06, 4.58, 4.99, 5.98, 0.0], [19.58, 1.58, 2.33, 7.08, 2.84, 0.93], [30.57, 2.08, 1.32, 7.98, 1.41, 1.2], [44.23, 2.56, 0.82, 8.45, 0.68, 1.31], [60.1, 3.02, 0.62, 8.68, 0.25, 1.36]], "hardest_pull_eV_per_Å": 6.31, "at_a_rise_of_Å": 0.8, "as_O_comes_clear": {"angle_from_the_normal_deg": 33, "kinetic_energy_of_its_sideways_motion_eV": 0.25, "kinetic_energy_of_the_slab_eV": 0.12, "largest_move_of_an_atom_of_the_slab_Å": 0.11}}, "least_energy_of_a_particle_that_could_give_the_kick": {"about": "By the kinematics of one elastic head-on collision, from the r²SCAN threshold. They hold only for one direct hit from behind the atom, as by an electron that has crossed a thin foil, and aren't thresholds for a plasma's ions.", "an_ion_eV": {"He": 14.6, "Ne": 9.49, "Ar": 11.5, "Kr": 17.4, "Xe": 24.2}, "an_electron_keV": 64.2}, "tests_of_the_method": {"The frozen removal energy in r²SCAN on a shifted 4×4 mesh": {"eV": 8.78, "difference_eV": 0.01, "difference_%": 0.1}}, "structure": {"about": "In Å, with atoms counted from 0.", "cell": [[8.774, 0.0, 0.0], [0.0, 8.774, 0.0], [0.0, 0.0, 23.0]], "symbols": ["Ta", "Ta", "Ta", "Ta", "Ta", "Ta", "Ta", "Ta", "N", "N", "N", "N", "N", "N", "N", "N", "Ta", "Ta", "Ta", "Ta", "Ta", "Ta", "Ta", "Ta", "N", "N", "N", "N", "N", "N", "N", "N", "Ta", "Ta", "N", "N", "Ta", "Ta", "N", "N", "O", "Ta", "Ta", "N", "N", "Ta", "Ta", "N", "N", "Ta", "Ta", "N", "N", "Ta", "Ta", "N", "N", "Ta", "Ta", "N", "N", "Ta", "Ta", "N", "N", "O", "O", "O", "O", "O", "O", "O"], "positions": [[2.194, 4.387, 2.0], [4.387, 6.581, 2.0], [2.194, 0.0, 2.0], [4.387, 2.194, 2.0], [6.581, 4.387, 2.0], [0.0, 6.581, 2.0], [6.581, 0.0, 2.0], [0.0, 2.194, 2.0], [4.387, 4.387, 2.0], [6.581, 6.581, 2.0], [4.387, 0.0, 2.0], [6.581, 2.194, 2.0], [0.0, 4.387, 2.0], [2.194, 6.581, 2.0], [0.0, 0.0, 2.0], [2.194, 2.194, 2.0], [4.387, 4.387, 4.194], [6.581, 6.581, 4.194], [4.387, 0.0, 4.194], [6.581, 2.194, 4.194], [0.0, 4.387, 4.194], [2.194, 6.581, 4.194], [0.0, 0.0, 4.194], [2.194, 2.194, 4.194], [6.581, 4.387, 4.194], [0.0, 6.581, 4.194], [6.581, 0.0, 4.194], [0.0, 2.194, 4.194], [2.194, 4.387, 4.194], [4.387, 6.581, 4.194], [2.194, 0.0, 4.194], [4.387, 2.194, 4.194], [6.552, 4.415, 6.974], [6.654, -0.074, 7.08], [-0.002, 4.4, 6.402], [-0.022, -0.006, 6.27], [-0.557, 2.751, 9.762], [0.381, -0.39, 9.267], [3.29, 5.391, 8.57], [2.483, -0.29, 9.059], [-1.929, 1.944, 11.035], [8.741, 6.613, 6.977], [8.815, 2.152, 7.096], [2.18, 6.583, 6.402], [2.199, 2.214, 6.27], [1.616, 4.965, 10.045], [2.583, 1.812, 9.267], [5.577, 7.677, 8.57], [4.723, 1.858, 9.041], [10.939, 0.028, 6.974], [11.041, -4.461, 7.08], [4.385, 0.013, 6.402], [4.366, -4.393, 6.27], [3.83, -1.637, 9.762], [4.768, -4.777, 9.267], [7.677, 1.003, 8.57], [6.87, -4.677, 9.059], [4.354, 2.226, 6.977], [4.427, -2.235, 7.096], [-2.207, 2.196, 6.402], [-2.188, -2.173, 6.27], [-2.771, 0.578, 10.045], [-1.804, -2.575, 9.267], [1.19, 3.289, 8.57], [0.335, -2.529, 9.041], [0.875, 1.318, 10.341], [2.458, 6.331, 11.034], [7.471, 7.884, 10.379], [-4.138, -0.265, 11.034], [5.262, -3.069, 10.341], [0.249, 4.122, 11.034], [3.084, -5.278, 10.379]], "held_atoms": [0, 1, 2, 3, 4, 5, 6, 7, 8, 9, 10, 11, 12, 13, 14, 15, 16, 17, 18, 19, 20, 21, 22, 23, 24, 25, 26, 27, 28, 29, 30, 31], "kicked_atoms": [68], "direction_of_the_kick": [0, 0, 1], "moves_of_over_0.2_Å_by_the_end_of_the_trial_at_9.677_eV": {"O 68": [0.87, 0.28, 3.17]}}, "run_times": ["r²SCAN relaxation in VASP (72 atoms): 1,457 s on 32 vCPUs (Intel Xeon).", "single point in VASP (r²SCAN), 7 runs (71 to 72 atoms): 273 to 1,280 s each on 32 vCPUs (AMD EPYC, Intel Xeon).", "single points of a free atom or molecule in VASP, in several spin states (r²SCAN) (1 atoms): 37 s on 16 vCPUs (AMD EPYC).", "a leg of a r²SCAN trajectory in VASP, 8 runs (72 atoms): 4,415 to 8,995 s each on 32 vCPUs (AMD EPYC, Intel Xeon).", "single points in VASP (r²SCAN, r²SCAN+rVV10, PBEsol, RPBE), 2 runs (71 to 72 atoms): 397 to 400 s each on 32 vCPUs (AMD EPYC, Intel Xeon).", "single points of a free atom or molecule in VASP, in several spin states (r²SCAN, r²SCAN+rVV10, PBEsol, RPBE) (1 atoms): 45 s on 16 vCPUs (AMD EPYC).", "r²SCAN single point in VASP, with Bader's charges by critic2 (72 atoms): 242 s on 32 vCPUs (AMD EPYC)."]}